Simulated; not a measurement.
{"formula": "Ca2RhIr3", "space_group": "R-3m", "property": "Mössbauer parameters", "of": {"nucleus": "193Ir"}, "method": {"name": "r²SCAN", "program": "dft", "known_error": "These runs use the DFT code's usual PAW data, as the ground state did."}, "notes": ["The hyperfine field rests on the calculated magnetic order, leaves out its orbital and dipolar parts, which can be as large, and isn't given as a value. It has hardly been tested at this nucleus, and may be several times off.", "Spin–orbit coupling is left out, which can move the gradients at and beside Ir. In our tests it moved some heavy elements' by next to nothing, and Bi's in Bi₂Se₃ by over half.", "The gradients are those of the magnetic state, whose order, uneven filling of the orbitals or slight distortion can give a site a gradient or an asymmetry that the structure's symmetry forbids."], "caution": "The crystal's structure or ground state is in some doubt; see the notes after the results.", "values": {"sites": {"Ir": {"isomer_shift_mm_per_s": 1.52, "quadrupole_splitting_mm_per_s": -2.35, "Vzz_1e21_V_per_m2": -14.9, "asymmetry": 0.41, "Vzz_axis": "at 35° to its shortest bond (to Ir)", "contact_hyperfine_field_T": null}}}, "structure": {"cell": {"a": 5.279, "c": 13.226}, "sites": [["Ca", "6c", 0, 0, 0.3759], ["Rh", "3a", 0, 0, 0], ["Ir", "9d", 0.5, 0, 0.5]], "relaxed_in": "r²SCAN", "starting_structure": "a calculated one from the Alexandria database"}, "ground_state": {"method": "r²SCAN", "program": "dft", "energy_above_hull_meV_per_atom": 8, "magnetic_order": "antiferromagnetic", "kind_of_order_is_decided_in_this_method": false}, "notes_on_the_results": {"notes": ["The parameters are for atoms at rest. Velocities are for the γ ray of 73 keV. The splitting has the sign of eQVzz, for the ground level's tabulated quadrupole moment Q of +751 mb (Stone, IAEA, INDC(NDS)-0833, 2021).", "At Ir the calculation gives a contact hyperfine field of size 4.4 T.", "By Löwdin's projections in the DFT code, Ir's d orbitals hold 7.98 electrons, and dxy + dx²−y² − (dxz + dyz)/2 − dz² is +0.36, with z along the axis of Vzz. These counts move charge from anions to cations, so they compare only between sites with like neighbours, and to about 0.03 electron. A positive imbalance makes Vzz more positive, but uneven p orbitals, which aren't counted, often outweigh it.", "The isomer shift is against Ir metal, from the density at the nucleus by a straight line that is fitted to the measured shifts of 7 sites. So few sites make the known error itself unsure, and five of them are complex ions, which we calculated in salts of our own choice.", "The remaining notes are on the crystal's structure and ground state.", "The magnetic order is undecided, since the lowest states are too close to rank with confidence. DFT often gives a metal weak moments that the real one lacks, so this one's may not be real.", "Spin–orbit coupling takes the ground state's density of states at the Fermi level from 0.72 to 0.88 per eV per atom. So large a change may come from a sharp peak, and is then unreliable.", "The moments vanish in a run with spin–orbit coupling, so the magnetic order that is given may exist only without it."]}, "run_times": {"this_property": ["r²SCAN single point with electric field gradients (12 atoms, 864 k-points, spin-polarised): 29 s on 16 vCPUs (AMD EPYC).", "r²SCAN single point with electric field gradients on a coarser k-mesh as a check (12 atoms, 500 k-points, spin-polarised): 5.9 min on 4 vCPUs (Intel Xeon).", "r²SCAN single point (12 atoms, 512 k-points, spin-polarised): 27 s on 16 vCPUs (AMD EPYC).", "Together these used 39 vCPU-minutes."]}}